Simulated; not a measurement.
{"material": "amorphous SiO₂/largely crystalline HfO₂ with an oxide layer of 75% Ga and 25% Eu", "family": "dipole layers between amorphous silica and largely crystalline hafnia", "design": {"dopant": "Eu", "codopant": "Ga", "share": 75}, "added_cations_1e14_per_cm2": {"Eu": 1.81, "Ga": 5.44}, "method": "Learned potentials made this structure. NEP89 quenched the two films, and PET-MAD relaxed them, and then, with every mass set to 25 u, melted the middle of the stack at 5000 K, held it at 3200 K for 4.5 ps, cooled it to 1400 K in 9 ps and then to 100 K, and relaxed it. r²SCAN in VASP at 420 eV (PAW, Γ point, dipole correction) then relaxed it for up to 12 steps, towards 0.12 eV/Å. Atoms tagged 0 stayed where the potentials put them, and those tagged 2 moved as one body. A threshold shift is the vacuum step of a blank, which is the same stack with a layer of HfO₂, less this stack's. The learned potential is poor for open 4f shells, so it melted Y in place of Eu, and only the DFT relaxation tells the two apart. There Eu is trivalent, with its 4f electrons held in the core, so their levels are left out of the gap. Our DFT code has no PAW file of Eu, Gd or Yb with 4f in the core, so VASP calculated these cells. The undoped ones are our DFT code's.", "check_against_measurements": "This method missed its check: for six elements, differences between mean shifts were 0.32 V off, where 0.25 was allowed and predicting no change gives 0.44. That supports a large change's direction, and not its size. The other quantities are unchecked. No measured shift was compared for Eu. No measured shift was compared for Ga.", "limits": "There is no silicon channel, gate metal or fixed charge, and the layer was put at the interface by hand. The potentials have no explicit long-range electrostatics. PET-MAD's energies favour large dipoles more than r²SCAN's do, so it probably exaggerates differences between layers. The slab's free faces can set its gap. The melt's height is fixed by an assumed volume for each oxide, which the added thickness mostly repeats.", "note": "This is one small glass. Its step scatters from glass to glass by 0.6 to 1.2 V, depending on the layer, so only the mean of many is a prediction. A state's shares are of its weight inside VASP's PAW spheres, and another division would give other shares.", "zero_of_the_shifts": "The blank only adds HfO₂ to HfO₂, which should shift nothing, yet its vacuum step lies 0.26 ± 0.05 V from that of the stack with no layer, for an unknown cause. So the zero of these shifts is unsure by about that much, and those from the blank were mostly more negative than the measured ones. This layer's mean shift is negative from the blank and positive from the stack with no layer, so the calculation doesn't show which way it moves a threshold.", "threshold_shift_of_all_cells_V": {"mean": -0.096, "standard_error": 0.076, "cells": 128, "mean_from_the_stack_with_no_layer": 0.169}, "r2SCAN": {"vacuum_step_hafnia_less_silica_eV": -1.949, "slab_gap_eV": 3.824, "highest_filled_state_shares": {"O": 0.96, "Si": 0.0, "Hf": 0.01, "Ga": 0.02, "Eu": 0.0}, "lowest_empty_state_shares": {"O": 0.15, "Si": 0.0, "Hf": 0.85, "Ga": 0.0, "Eu": 0.0}, "threshold_shift_V": 0.535, "largest_force_left_eV_per_angstrom": 0.191, "dopants": {"Eu": {"effective_coordination_number": 5.35, "oxygen_bond_angstrom": 2.315, "share_of_its_oxygens_on_Si": 0.18, "share_of_its_oxygens_on_Hf": 0.55}, "Ga": {"effective_coordination_number": 4.23, "oxygen_bond_angstrom": 1.883, "share_of_its_oxygens_on_Si": 0.33, "share_of_its_oxygens_on_Hf": 0.52}}, "Si_O_Si_bridges": 43, "oxygens_on_one_Si": 10, "O_O_bonds": 0}, "structure_from_the_learned_potentials": {"cell_angstrom": [10.5, 10.5, 29.0], "elements": "O O O O O Si Si O Si Si Si O Si Si O O O Si O Si Si O O Si Si Si O O O O O Si O O O O O O O O Si O O O Si O O O O O O O O Si O O O Si Si O Si Si Si O Si O Si O O O O O Hf O O O Hf O Hf O O O O O O O Hf O O O Hf Hf O O O O Hf O O O O O O Hf Hf O Hf O Hf O O Hf O O Hf Hf O O Hf O Hf O Hf O Hf O Hf O O Hf O Hf O O Hf O O O O O O O Hf Hf Ga Eu O O O Ga O O O Ga Ga O Eu Ga O O O Ga O O", "tags": "10101100000011110010110100110001001100111010000101011100101101001011011021122222121211221221222121211111111222211122211221121112221212122121121111111111111111111111", "positions_angstrom": [[9.484, 7.432, 10.588], [6.463, 9.793, 5.39], [8.655, 5.886, 12.551], [7.145, 3.904, 5.771], [6.982, 3.939, 12.397], [9.262, 0.814, 9.115], [5.062, 9.721, 6.228], [4.737, 3.018, 6.314], [2.286, 0.317, 6.308], [1.471, 7.931, 7.577], [6.609, 5.971, 8.664], [3.157, 4.156, 8.044], [2.813, 5.459, 12.084], [8.616, 6.106, 10.856], [1.145, 8.133, 9.168], [4.416, 5.112, 12.195], [5.326, 6.929, 8.289], [5.747, 4.28, 6.506], [4.504, 7.339, 14.264], [3.699, 2.698, 7.504], [0.073, 8.646, 10.272], [5.048, 2.853, 11.138], [3.79, 0.089, 5.672], [5.342, 3.797, 12.39], [8.681, 3.822, 6.339], [6.807, 9.943, 8.658], [9.709, 9.934, 9.801], [4.411, 8.636, 11.902], [4.597, 8.189, 6.119], [6.177, 4.528, 8.057], [0.676, 4.201, 8.683], [4.06, 1.946, 10.256], [8.748, 3.639, 7.959], [8.982, 10.395, 5.451], [2.565, 6.992, 12.545], [7.092, 6.088, 10.235], [1.889, 9.407, 7.02], [8.011, 6.479, 7.943], [9.734, 2.178, 9.872], [7.634, 0.8, 9.047], [2.177, 4.087, 9.385], [4.516, 2.015, 8.723], [4.913, 3.151, 13.801], [9.978, 0.842, 7.667], [9.97, 1.032, 6.052], [5.452, 10.163, 7.768], [8.366, 7.775, 5.628], [2.555, 2.666, 10.181], [2.732, 6.909, 7.325], [2.713, 9.285, 13.961], [0.962, 0.732, 5.444], [4.033, 9.457, 20.047], [4.258, 0.44, 10.805], [3.601, 8.089, 13.2], [9.45, 2.54, 5.692], [2.49, 1.681, 7.182], [1.481, 9.32, 16.566], [7.912, 9.303, 5.969], [5.363, 9.797, 11.302], [6.243, 9.254, 10.002], [9.066, 6.73, 6.683], [8.268, 4.377, 13.255], [4.341, 6.862, 6.979], [4.889, 5.607, 6.074], [5.572, 2.274, 14.976], [9.337, 5.275, 6.001], [9.738, 3.672, 9.23], [6.432, 10.223, 12.396], [0.046, 7.358, 7.013], [2.378, 5.249, 10.501], [9.29, 4.726, 10.369], [7.828, 9.237, 7.603], [9.522, 9.406, 22.07], [1.29, 7.25, 18.442], [4.406, 7.677, 18.187], [0.134, 0.656, 21.79], [6.853, 7.656, 23.161], [5.702, 2.406, 23.6], [4.262, 2.404, 22.08], [2.894, 9.398, 23.542], [5.979, 6.146, 16.583], [0.45, 5.907, 23.606], [5.679, 9.271, 16.151], [5.702, 5.91, 23.6], [6.743, 1.31, 18.337], [8.987, 2.49, 19.814], [6.854, 4.157, 23.166], [2.892, 5.901, 23.554], [1.57, 9.528, 19.522], [0.135, 4.155, 21.793], [9.519, 2.407, 22.073], [2.897, 7.798, 19.503], [2.856, 0.655, 21.595], [5.382, 4.154, 21.784], [2.893, 2.397, 23.559], [9.326, 9.316, 19.965], [9.52, 5.907, 22.069], [1.012, 4.271, 18.294], [0.45, 2.404, 23.61], [9.67, 3.526, 13.401], [4.042, 2.338, 19.831], [4.132, 0.313, 17.933], [6.902, 9.277, 19.016], [5.101, 2.293, 17.878], [0.687, 9.743, 13.437], [9.216, 7.788, 17.737], [0.243, 9.142, 18.084], [5.383, 7.653, 21.775], [4.265, 5.902, 22.079], [2.86, 7.642, 21.594], [8.141, 2.41, 23.538], [8.09, 7.682, 19.447], [6.132, 3.203, 16.256], [3.652, 5.828, 19.886], [1.602, 7.652, 23.179], [1.6, 4.151, 23.186], [8.11, 4.156, 21.581], [6.178, 3.853, 18.818], [5.173, 5.659, 18.232], [8.11, 0.66, 21.581], [6.85, 0.657, 23.163], [9.295, 5.906, 19.885], [2.747, 0.647, 19.453], [8.141, 9.407, 23.531], [2.605, 3.92, 19.468], [8.784, 4.344, 17.61], [8.228, 0.577, 19.37], [2.857, 4.144, 21.602], [0.451, 9.404, 23.607], [4.267, 9.403, 22.072], [10.358, 5.993, 15.147], [1.602, 0.652, 23.181], [1.427, 2.224, 19.624], [0.138, 7.657, 21.785], [7.984, 4.319, 19.483], [5.702, 9.406, 23.593], [8.142, 5.91, 23.533], [9.836, 0.524, 18.111], [8.112, 7.654, 21.578], [6.747, 6.185, 19.43], [3.826, 4.057, 17.868], [5.38, 0.656, 21.778], [0.276, 2.432, 17.655], [2.742, 0.191, 15.863], [8.989, 6.942, 14.333], [7.656, 10.042, 14.068], [9.606, 0.583, 13.56], [6.852, 1.455, 14.565], [7.428, 7.796, 14.553], [5.36, 9.337, 17.963], [1.387, 0.912, 14.606], [0.828, 9.17, 11.584], [1.901, 1.327, 17.355], [0.657, 4.543, 14.304], [7.948, 3.543, 16.152], [9.858, 8.512, 14.041], [10.405, 5.91, 17.428], [10.209, 1.96, 14.629], [7.896, 4.783, 14.768], [9.126, 2.112, 16.174], [4.358, 1.578, 15.805], [5.831, 7.554, 15.458], [1.912, 4.526, 13.044], [0.738, 3.32, 15.676]]}, "structure_after_r2SCAN": {"cell_angstrom": [10.5, 10.5, 29.0], "elements": "O O O O O Si Si O Si Si Si O Si Si O O O Si O Si Si O O Si Si Si O O O O O Si O O O O O O O O Si O O O Si O O O O O O O O Si O O O Si Si O Si Si Si O Si O Si O O O O O Hf O O O Hf O Hf O O O O O O O Hf O O O Hf Hf O O O O Hf O O O O O O Hf Hf O Hf O Hf O O Hf O O Hf Hf O O Hf O Hf O Hf O Hf O Hf O O Hf O Hf O O Hf O O O O O O O Hf Hf Ga Eu O O O Ga O O O Ga Ga O Eu Ga O O O Ga O O", "tags": "10101100000011110010110100110001001100111010000101011100101101001011011021122222121211221221222121211111111222211122211221121112221212122121121111111111111111111111", "positions_angstrom": [[9.456, 7.445, 10.538], [6.463, 9.793, 5.39], [8.594, 5.924, 12.48], [7.145, 3.904, 5.771], [6.935, 4.001, 12.326], [9.255, 0.827, 9.11], [5.062, 9.721, 6.228], [4.737, 3.018, 6.314], [2.286, 0.317, 6.308], [1.471, 7.931, 7.577], [6.609, 5.971, 8.664], [3.157, 4.156, 8.044], [2.849, 5.581, 11.942], [8.588, 6.124, 10.798], [1.143, 8.149, 9.168], [4.462, 5.284, 12.053], [5.326, 6.929, 8.289], [5.747, 4.28, 6.506], [4.239, 7.401, 14.338], [3.699, 2.698, 7.504], [0.048, 8.651, 10.25], [5.019, 2.94, 11.069], [3.79, 0.089, 5.672], [5.307, 3.926, 12.28], [8.681, 3.822, 6.339], [6.807, 9.943, 8.658], [9.696, 9.942, 9.788], [4.465, 8.696, 11.963], [4.597, 8.189, 6.119], [6.177, 4.528, 8.057], [0.676, 4.201, 8.683], [4.036, 1.98, 10.248], [8.748, 3.639, 7.959], [8.982, 10.395, 5.451], [2.526, 7.097, 12.399], [7.056, 6.105, 10.228], [1.889, 9.407, 7.02], [8.011, 6.479, 7.943], [9.739, 2.184, 9.874], [7.629, 0.815, 9.021], [2.174, 4.109, 9.359], [4.516, 2.015, 8.723], [4.764, 3.294, 13.672], [9.978, 0.842, 7.667], [9.97, 1.032, 6.052], [5.452, 10.163, 7.768], [8.366, 7.775, 5.628], [2.535, 2.701, 10.177], [2.732, 6.909, 7.325], [2.615, 9.411, 13.849], [0.962, 0.732, 5.444], [3.815, 9.186, 19.682], [4.238, 0.491, 10.833], [3.504, 8.178, 13.16], [9.45, 2.54, 5.692], [2.49, 1.681, 7.182], [1.16, 9.323, 16.171], [7.912, 9.303, 5.969], [5.368, 9.88, 11.335], [6.258, 9.322, 10.048], [9.066, 6.73, 6.683], [8.247, 4.39, 13.16], [4.341, 6.862, 6.979], [4.889, 5.607, 6.074], [5.376, 2.408, 14.842], [9.337, 5.275, 6.001], [9.738, 3.671, 9.223], [6.38, 10.404, 12.448], [0.046, 7.358, 7.013], [2.409, 5.342, 10.378], [9.268, 4.749, 10.328], [7.828, 9.237, 7.603], [9.262, 9.118, 21.734], [1.112, 7.015, 17.97], [4.176, 7.415, 17.85], [-0.125, 0.368, 21.455], [6.594, 7.367, 22.825], [5.443, 2.118, 23.264], [4.003, 2.116, 21.745], [2.634, 9.109, 23.207], [5.884, 6.021, 16.318], [0.19, 5.618, 23.27], [5.852, 9.172, 16.096], [5.443, 5.621, 23.264], [6.52, 1.053, 18.06], [8.831, 2.192, 19.485], [6.595, 3.868, 22.83], [2.633, 5.612, 23.218], [1.352, 9.242, 19.136], [-0.124, 3.866, 21.458], [9.26, 2.118, 21.737], [2.654, 7.515, 19.143], [2.597, 0.366, 21.259], [5.123, 3.866, 21.449], [2.634, 2.108, 23.223], [9.122, 8.994, 19.655], [9.261, 5.618, 21.733], [0.718, 4.026, 18.208], [0.191, 2.115, 23.274], [9.677, 3.589, 13.091], [3.791, 2.047, 19.524], [3.833, 0.093, 17.59], [6.675, 9.017, 18.864], [4.895, 2.088, 17.672], [0.565, 9.881, 13.384], [8.996, 7.502, 17.394], [0.028, 8.848, 17.694], [5.124, 7.364, 21.439], [4.006, 5.614, 21.744], [2.6, 7.354, 21.259], [7.882, 2.121, 23.202], [7.901, 7.394, 19.109], [5.877, 3.245, 16.194], [3.423, 5.563, 19.555], [1.343, 7.363, 22.844], [1.341, 3.863, 22.85], [7.851, 3.868, 21.245], [5.898, 3.597, 18.68], [4.976, 5.41, 17.861], [7.85, 0.372, 21.245], [6.591, 0.368, 22.828], [9.041, 5.642, 19.589], [2.445, 0.408, 19.145], [7.882, 9.118, 23.195], [2.384, 3.668, 19.164], [8.62, 3.863, 17.399], [7.963, 0.23, 19.097], [2.598, 3.855, 21.266], [0.192, 9.115, 23.272], [4.008, 9.114, 21.736], [10.339, 6.179, 14.716], [1.343, 0.364, 22.846], [1.166, 1.952, 19.493], [-0.121, 7.368, 21.45], [7.731, 4.074, 19.183], [5.443, 9.118, 23.258], [7.883, 5.622, 23.197], [9.57, 0.205, 17.891], [7.853, 7.366, 21.243], [6.545, 5.917, 19.054], [3.591, 3.819, 17.572], [5.121, 0.368, 21.443], [-0.148, 2.192, 17.735], [2.543, 0.209, 15.707], [8.914, 7.123, 14.061], [7.634, 10.171, 14.15], [9.573, 0.732, 13.352], [6.839, 1.793, 14.528], [7.251, 7.787, 14.184], [5.116, 9.132, 17.795], [1.372, 1.101, 14.394], [0.744, 9.131, 11.61], [1.607, 1.258, 17.196], [0.606, 4.67, 13.96], [7.775, 3.091, 15.842], [9.64, 8.78, 14.074], [10.209, 5.532, 16.926], [10.25, 2.115, 14.431], [7.948, 4.588, 14.725], [9.154, 1.8, 15.948], [4.257, 1.481, 15.556], [5.786, 7.5, 15.272], [2.001, 4.573, 12.872], [0.456, 3.614, 15.475]]}, "run_times": ["melt and quench of 2 cells with the learned potential PET-MAD, 64 runs (164 atoms): 3,142 to 5,667 s each on 4 vCPUs (AMD EPYC).", "r²SCAN relaxation in VASP, 128 runs (164 atoms): 1,102 to 7,473 s each on 16 vCPUs (AMD EPYC, Intel Xeon).", "HSE06 single point in VASP, 4 runs (164 atoms): 1,458 to 1,995 s each on 16 vCPUs (AMD EPYC, Intel Xeon)."]}